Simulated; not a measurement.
{"formula": "ZnSe", "space_group": "R3m", "property": "electric field gradients and quadrupole couplings", "method": {"name": "r²SCAN", "program": "dft", "known_error": "In our tests on 74 crystals, 83 quadrupole couplings of various elements lay typically 10% from the measured ones, and within 25% four times in five, though small ones can be far off."}, "notes": ["The gradients are for atoms at rest. Vzz is the tensor's principal value of largest size. A coupling is the size of eQVzz/h, for the isotope's tabulated quadrupole moment Q (Stone, IAEA, INDC(NDS)-0833, 2021). A site's number counts its element's sites in the structure's order.", "The remaining notes are on the crystal's structure and ground state.", "The gap in r²SCAN is typically 20 to 30% too narrow, by our tests."], "values": {"sites": {"Zn1": {"Vzz_1e21_V_per_m2": 0.0}, "Zn2": {"Vzz_1e21_V_per_m2": 0.036, "asymmetry": 0.0, "Vzz_axis": "along c (towards a neighbouring Se)", "isotope": "67Zn", "quadrupole_coupling_size_MHz": 0.105, "highest_NQR_line_MHz": 0.032}, "Zn3": {"Vzz_1e21_V_per_m2": 0.083, "asymmetry": 0.0, "Vzz_axis": "along c (towards a neighbouring Se)", "isotope": "67Zn", "quadrupole_coupling_size_MHz": 0.245, "highest_NQR_line_MHz": 0.074}, "Zn4": {"Vzz_1e21_V_per_m2": 0.036, "asymmetry": 0.0, "Vzz_axis": "along c (towards a neighbouring Se)", "isotope": "67Zn", "quadrupole_coupling_size_MHz": 0.106, "highest_NQR_line_MHz": 0.032}, "Zn5": {"Vzz_1e21_V_per_m2": 0.014, "asymmetry": 0.0, "Vzz_axis": "along c (towards a neighbouring Se)", "isotope": "67Zn", "quadrupole_coupling_size_MHz": 0.041, "highest_NQR_line_MHz": 0.012}, "Se1": {"Vzz_1e21_V_per_m2": 0.67, "asymmetry": 0.0}, "Se2": {"Vzz_1e21_V_per_m2": 0.69, "asymmetry": 0.0}, "Se3": {"Vzz_1e21_V_per_m2": 0.28, "asymmetry": 0.0}, "Se4": {"Vzz_1e21_V_per_m2": 0.68, "asymmetry": 0.0}, "Se5": {"Vzz_1e21_V_per_m2": 0.53, "asymmetry": 0.0}}}, "structure": {"cell": {"a": 4.001, "c": 49.239}, "sites": [["Zn", "3a", 0, 0, 0], ["Zn", "3a", 0, 0, 0.1334], ["Zn", "3a", 0, 0, 0.2668], ["Zn", "3a", 0, 0, 0.4001], ["Zn", "3a", 0, 0, 0.5335], ["Se", "3a", 0, 0, 0.0499], ["Se", "3a", 0, 0, 0.1833], ["Se", "3a", 0, 0, 0.3166], ["Se", "3a", 0, 0, 0.45], ["Se", "3a", 0, 0, 0.5834]], "relaxed_in": "r²SCAN", "starting_structure": "a calculated one from the Alexandria database"}, "ground_state": {"method": "r²SCAN", "program": "dft", "energy_above_hull_meV_per_atom": 0, "magnetic_order": "none"}, "notes_on_the_results": {"notes": ["At Zn1, Vzz is under 0.005 in size, and is counted as zero."]}, "run_times": {"this_property": ["r²SCAN single point with electric field gradients (10 atoms, 196 k-points): 17 s on 4 vCPUs (AMD EPYC)."]}}